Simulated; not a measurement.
{"formula": "Li2CeNpF8", "space_group": "I-4", "property": "magnetic ground state among collinear orders", "method": {"name": "r²SCAN+U (U = 1 eV on Ce)", "program": "dft", "known_error": "On oxides and halides of Ce and uranium we have tested it on only two measured magnets, which are too few to give its error."}, "notes": ["The moments are spins alone, and a site's is that within a sphere whose radius is about 0.4 of its atom's shortest bond.", "The values with spin–orbit coupling rest on a further run, with no atom moved and the spins started along c. All the others leave it out. A small change in Ce's spin doesn't show that the coupling matters little.", "A partly filled 5f shell has several states in r²SCAN, and a calculation can end in one that is up to 0.1 eV per atom above the lowest, with another gap and another ranking of the magnetic orders.", "The moments on neptunium are the spins alone, without the orbital moment, which opposes the spin and is usually as large or larger. The real moments on neptunium, and their order, may be quite different, or they may vanish.", "The fillings of the 5f orbitals in these states weren't compared, so some of the difference between them may not be a coupling of the spins.", "r²SCAN puts the filled 5f levels of neptunium too high and the empty ones too low, so the real gap may be much wider than r²SCAN's, as it was by 1.5 to 2 eV in our tests of three dioxides.", "With spin–orbit coupling a gap in r²SCAN+U is usually too narrow, so it needn't be nearer the real one than the gap without."], "caution": "Some of these results are doubtful; see the notes after them.", "structure": {"cell": {"a": 5.292, "c": 11.503}, "sites": [["Li", "2a", 0, 0, 0], ["Li", "2c", 0, 0.5, 0.25], ["Ce", "2b", 0, 0, 0.5], ["Np", "2d", 0, 0.5, 0.75], ["F", "8g", 0.1531, 0.2727, 0.9204], ["F", "8g", 0.1533, 0.7729, 0.33]], "relaxed_in": "r²SCAN+U (U = 1 eV on Ce)", "starting_structure": "a calculated one from the Alexandria database"}, "values": {"magnetic_order": "antiferromagnetic", "kind_of_order_is_decided_in_this_method": true, "net_moment_μB_per_formula_unit": 0.0, "site_moments_μB": {"Ce": [0.95, -0.95], "Np": [3.48, -3.48]}, "with_spin_orbit": {"sizes_of_spin_moments_μB": {"Ce": 0.94, "Np": 3.36}}, "without_it_on_the_same_k_points": {"sizes_of_spin_moments_μB": {"Ce": 0.95, "Np": 3.48}}, "list_of_orders": [{"order": "the ground state's order (spins opposed in half of the Np–Np pairs at 5.28 Å, half at 6.86 Å and 1/4 of the Ce–Np pairs at 3.91 Å)", "energy_meV_per_magnetic_atom": -65}, {"order": "spins opposed in all of the Np–Np pairs at 5.28 Å, half at 6.86 Å and half of the Ce–Np pairs at 3.91 Å", "energy_meV_per_magnetic_atom": -65}, {"order": "spins opposed in none of the Np–Np pairs at 5.28 Å, all at 6.86 Å and half of the Ce–Np pairs at 3.91 Å", "energy_meV_per_magnetic_atom": -65}, {"order": "parallel spins", "energy_meV_per_magnetic_atom": 0}, {"order": "Ce opposed to Np (spins opposed in none of the Np–Np pairs at 5.28 Å, none at 6.86 Å and all of the Ce–Np pairs at 3.91 Å)", "energy_meV_per_magnetic_atom": 1.7}]}, "ground_state": {"method": "r²SCAN+U", "program": "dft", "energy_above_hull_meV_per_atom": 43}, "notes_on_the_results": {"notes": ["By their coarse meshes of k-points, the list's energies can be several meV off.", "Np spins are opposed in half of the Np–Np pairs at 5.29 Å and in half at 6.86 Å. Ce spins are opposed in half of the Ce–Ce pairs at 5.29 Å and in half at 6.86 Å. The spins form (101) layers 1.2 to 3.6 Å apart, two up and two down.", "This is the lowest state found from six collinear starts. The list's distances and energies, per Ce or Np atom, are from rougher runs with fewer k-points, on the structure relaxed from parallel spins. With the two compared states relaxed and with the full k-points, this state lies 68 meV per Ce or Np atom below parallel spins. The list leaves out further states, from +1.3 up.", "In its magnetic order, a distortion strains the crystal by up to 0.6% and shifts atoms by up to 0.03 Å, which is averaged out in the structure that is given.", "The electrons with a U may settle in several states, and this is the lowest that a search found in this cell. The moment on Ce is the spin alone, without the orbital moment, which opposes the spin and is usually larger. A run that starts from free atoms' orbitals, with high parallel spins, ends instead in another insulating state. That lies 16 meV per atom above the lowest state that a search of the orbitals finds, with both on a starting guess that a learned potential had relaxed and DFT hadn't."]}}